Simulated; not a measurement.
{"material": "amorphous SiO₂/largely crystalline HfO₂ with an oxide layer of La", "family": "dipole layers between amorphous silica and largely crystalline hafnia", "design": {"dopant": "La", "codopant": null, "share": 50}, "added_cations_1e14_per_cm2": {"La": 7.26}, "method": "Learned potentials made this structure. NEP89 quenched the two films, and PET-MAD relaxed them, and then, with every mass set to 25 u, melted the middle of the stack at 5000 K, held it at 3200 K for 4.5 ps, cooled it to 1400 K in 9 ps and then to 100 K, and relaxed it. r²SCAN at 500 eV (PAW, Γ point, dipole correction) then relaxed it for up to 12 steps, towards 0.12 eV/Å. Atoms tagged 0 stayed where the potentials put them, and those tagged 2 moved as one body. The undoped stacks' and crystalline oxides' values were calculated beforehand in the DFT code, with the same PAW files. A threshold shift is the vacuum step of a blank, which is the same stack with a layer of HfO₂, less this stack's.", "check_against_measurements": "This method missed its check: for six elements, differences between mean shifts were 0.32 V off, where 0.25 was allowed and predicting no change gives 0.44. That supports a large change's direction, and not its size. The other quantities are unchecked.", "limits": "There is no silicon channel, gate metal or fixed charge, and the layer was put at the interface by hand. The potentials have no explicit long-range electrostatics. PET-MAD's energies favour large dipoles more than r²SCAN's do, so it probably exaggerates differences between layers. The slab's free faces can set its gap. The melt's height is fixed by an assumed volume for each oxide, which the added thickness mostly repeats.", "note": "This is one small glass. Its step scatters from glass to glass by 0.6 to 1.2 V, depending on the layer, so only the mean of many is a prediction. A state's shares are as the DFT code divides it among the atoms, and another division would give other shares.", "zero_of_the_shifts": "The blank only adds HfO₂ to HfO₂, which should shift nothing, yet its vacuum step lies 0.26 ± 0.05 V from that of the stack with no layer, for an unknown cause. So the zero of these shifts is unsure by about that much, and those from the blank were mostly more negative than the measured ones.", "threshold_shift_of_all_cells_V": {"mean": -0.573, "standard_error": 0.06, "cells": 127, "mean_from_the_stack_with_no_layer": -0.309}, "r2SCAN": {"vacuum_step_hafnia_less_silica_eV": -0.282, "slab_gap_eV": 4.291, "highest_filled_state_shares": {"O": 0.95, "Si": 0.02, "Hf": 0.0, "La": 0.02}, "lowest_empty_state_shares": {"O": 0.65, "Si": 0.26, "Hf": 0.02, "La": 0.07}, "threshold_shift_V": -0.602, "largest_force_left_eV_per_angstrom": 1.031, "dopants": {"La": {"effective_coordination_number": 5.69, "oxygen_bond_angstrom": 2.473, "share_of_its_oxygens_on_Si": 0.38, "share_of_its_oxygens_on_Hf": 0.67}}, "Si_O_Si_bridges": 40, "oxygens_on_one_Si": 15, "O_O_bonds": 0}, "structure_from_the_learned_potentials": {"cell_angstrom": [10.5, 10.5, 29.0], "elements": "O Si O O O O Si O O O Si O O Si O O Si Si Si O O Si O O O Si Si O Si O O O Si O O Si Si O O Si O Si O Si O O O O Si Si O O Si O O Si O O Si O O O O O O O Si O O O Si O O O Hf O O O O O Hf O O Hf O O Hf O O O Hf O O O Hf O O O Hf O Hf O O O O O O O O O O O Hf O O Hf Hf Hf O O Hf O O Hf Hf Hf Hf Hf Hf Hf O O O Hf Hf Hf O O O O O O Hf O La La La O O O La O La La O O O O O O O La O La", "tags": "01001000101100110111010010110011010010011000100000010010000101110110111111221222111211221221211221211122211212222211212222212122211111112111121211111111111111111111", "positions_angstrom": [[7.891, 5.193, 6.142], [9.4, 1.87, 10.395], [6.822, 0.282, 7.872], [1.609, 0.13, 7.823], [2.508, 7.873, 9.321], [0.536, 1.276, 5.701], [8.693, 3.921, 6.806], [8.406, 7.182, 7.844], [0.864, 3.709, 19.4], [0.491, 7.145, 7.736], [8.811, 4.669, 9.91], [7.907, 1.826, 9.682], [2.058, 3.404, 5.192], [9.74, 7.282, 8.782], [9.658, 6.081, 9.874], [6.752, 8.743, 9.869], [4.563, 2.6, 8.081], [0.987, 8.734, 15.079], [4.496, 1.102, 15.252], [7.441, 4.851, 10.712], [5.439, 8.671, 7.575], [1.414, 8.364, 10.468], [3.94, 5.146, 5.054], [1.858, 6.798, 5.463], [2.048, 5.233, 9.521], [4.308, 0.776, 5.752], [7.469, 5.565, 12.246], [1.262, 7.369, 11.682], [6.03, 9.64, 8.726], [7.02, 7.79, 5.669], [8.795, 0.992, 15.218], [0.599, 9.798, 13.884], [7.302, 1.797, 8.138], [10.42, 8.506, 9.684], [4.41, 7.724, 5.308], [0.564, 7.515, 6.14], [6.371, 8.513, 11.473], [9.622, 7.086, 5.512], [4.414, 2.258, 5.004], [3.197, 2.359, 10.788], [10.182, 1.372, 9.045], [1.221, 1.483, 8.625], [6.127, 2.892, 8.179], [3.434, 6.524, 5.79], [6.47, 4.754, 16.32], [3.928, 3.719, 7.126], [5.436, 10.142, 5.395], [4.317, 1.161, 7.344], [8.194, 6.815, 6.263], [3.628, 3.622, 5.537], [8.135, 2.38, 6.854], [6.71, 4.665, 13.367], [0.884, 2.815, 6.122], [3.536, 6.479, 7.399], [1.95, 1.65, 10.025], [1.424, 10.497, 6.201], [8.848, 4.271, 8.367], [2.868, 0.084, 5.464], [5.616, 8.594, 5.959], [9.029, 5.74, 12.624], [0.703, 9.109, 5.882], [7.159, 9.596, 12.308], [2.585, 3.275, 11.925], [4.709, 10.234, 9.522], [10.112, 3.799, 6.033], [4.12, 2.871, 9.597], [2.547, 6.419, 8.678], [1.507, 2.741, 7.638], [7.411, 8.566, 15.541], [2.275, 9.69, 10.965], [3.902, 10.039, 10.918], [6.681, 6.998, 11.934], [5.735, 0.018, 15.453], [3.602, 1.21, 16.586], [10.112, 0.684, 22.467], [8.364, 10.068, 22.18], [10.057, 1.002, 20.307], [6.612, 9.746, 23.992], [8.363, 7.344, 21.988], [8.36, 2.095, 21.981], [0.839, 3.955, 15.688], [4.988, 10.475, 18.522], [4.406, 5.769, 18.247], [4.861, 8.598, 23.569], [9.762, 8.566, 19.581], [2.527, 8.75, 19.149], [1.361, 8.6, 23.573], [1.36, 4.822, 22.183], [6.79, 0.889, 20.367], [4.861, 10.069, 22.178], [8.361, 3.346, 23.567], [1.159, 6.285, 18.242], [8.362, 4.819, 22.18], [2.506, 4.368, 16.716], [8.246, 7.086, 19.779], [3.112, 2.053, 23.936], [3.116, 7.304, 23.945], [9.44, 4.526, 15.453], [6.611, 5.933, 22.472], [9.97, 6.045, 20.408], [6.494, 9.409, 17.077], [4.263, 8.766, 16.736], [4.859, 4.821, 22.181], [6.608, 7.305, 23.94], [6.61, 2.054, 23.934], [3.374, 3.033, 19.348], [6.766, 7.511, 17.898], [4.858, 7.346, 21.985], [3.19, 0.744, 20.364], [4.859, 2.095, 21.98], [10.108, 2.052, 23.939], [1.361, 10.07, 22.18], [3.111, 0.684, 22.466], [1.358, 7.348, 21.99], [1.7, 4.576, 14.099], [8.431, 10.229, 19.785], [8.363, 8.598, 23.571], [2.566, 4.865, 18.691], [3.11, 9.746, 23.993], [1.358, 2.097, 21.983], [4.86, 3.346, 23.566], [10.113, 9.744, 23.996], [10.109, 7.302, 23.949], [1.096, 7.438, 19.784], [10.111, 5.936, 22.474], [1.59, 1.919, 19.85], [1.36, 3.348, 23.569], [6.613, 0.682, 22.465], [3.11, 5.936, 22.473], [4.216, 8.668, 14.762], [10.152, 7.842, 15.234], [2.838, 6.199, 20.322], [7.103, 8.771, 20.052], [10.134, 0.976, 16.728], [6.233, 5.039, 18.308], [4.999, 1.688, 19.714], [6.61, 4.494, 23.994], [0.811, 2.004, 15.349], [6.559, 6.0, 20.293], [4.947, 6.925, 14.467], [1.233, 9.657, 16.425], [10.11, 4.493, 23.996], [2.898, 10.161, 17.69], [3.109, 4.494, 23.996], [0.812, 5.221, 11.982], [4.744, 7.84, 19.648], [8.69, 9.628, 13.865], [4.738, 8.887, 11.736], [3.857, 1.047, 11.571], [8.305, 5.475, 18.386], [7.564, 3.102, 15.004], [8.228, 10.365, 17.793], [9.075, 3.564, 19.671], [4.292, 4.872, 14.934], [3.556, 0.208, 14.195], [9.735, 3.52, 10.638], [9.815, 1.182, 11.775], [9.478, 2.558, 17.573], [5.095, 2.536, 14.793], [6.228, 3.195, 18.98], [2.373, 7.994, 14.695], [1.519, 1.192, 13.113], [1.306, 0.917, 18.164], [8.391, 6.519, 16.091]]}, "structure_after_r2SCAN": {"cell_angstrom": [10.5, 10.5, 29.0], "elements": "O Si O O O O Si O O O Si O O Si O O Si Si Si O O Si O O O Si Si O Si O O O Si O O Si Si O O Si O Si O Si O O O O Si Si O O Si O O Si O O Si O O O O O O O Si O O O Si O O O Hf O O O O O Hf O O Hf O O Hf O O O Hf O O O Hf O O O Hf O Hf O O O O O O O O O O O Hf O O Hf Hf Hf O O Hf O O Hf Hf Hf Hf Hf Hf Hf O O O Hf Hf Hf O O O O O O Hf O La La La O O O La O La La O O O O O O O La O La", "tags": "01001000101100110111010010110011010010011000100000010010000101110110111111221222111211221221211221211122211212222211212222212122211111112111121211111111111111111111", "positions_angstrom": [[7.891, 5.193, 6.142], [9.379, 1.884, 10.385], [6.822, 0.282, 7.872], [1.609, 0.13, 7.823], [2.513, 7.866, 9.285], [0.536, 1.276, 5.701], [8.693, 3.921, 6.806], [8.406, 7.182, 7.844], [0.89, 4.038, 19.209], [0.491, 7.145, 7.736], [8.843, 4.689, 9.903], [7.89, 1.857, 9.671], [2.058, 3.404, 5.192], [9.74, 7.282, 8.782], [9.724, 6.066, 9.842], [6.762, 8.742, 9.848], [4.563, 2.6, 8.081], [1.049, 8.979, 14.872], [4.722, 1.486, 15.217], [7.487, 4.977, 10.701], [5.439, 8.671, 7.575], [1.444, 8.395, 10.441], [3.94, 5.146, 5.054], [1.858, 6.798, 5.463], [2.082, 5.209, 9.517], [4.308, 0.776, 5.752], [7.577, 5.764, 12.184], [1.36, 7.424, 11.682], [6.03, 9.64, 8.726], [7.02, 7.79, 5.669], [8.939, 1.188, 15.055], [0.99, 10.132, 13.691], [7.302, 1.797, 8.138], [10.416, 8.508, 9.692], [4.41, 7.724, 5.308], [0.564, 7.515, 6.14], [6.398, 8.662, 11.467], [9.622, 7.086, 5.512], [4.414, 2.258, 5.004], [3.182, 2.387, 10.757], [10.176, 1.398, 9.036], [1.221, 1.483, 8.625], [6.127, 2.892, 8.179], [3.434, 6.524, 5.79], [6.392, 4.912, 16.189], [3.928, 3.719, 7.126], [5.436, 10.142, 5.395], [4.317, 1.161, 7.344], [8.194, 6.815, 6.263], [3.628, 3.622, 5.537], [8.135, 2.38, 6.854], [6.932, 4.951, 13.412], [0.884, 2.815, 6.122], [3.536, 6.479, 7.399], [1.963, 1.668, 9.998], [1.424, 10.497, 6.201], [8.848, 4.271, 8.367], [2.868, 0.084, 5.464], [5.616, 8.594, 5.959], [9.109, 6.086, 12.542], [0.703, 9.109, 5.882], [7.139, 9.831, 12.19], [2.611, 3.359, 11.862], [4.733, 10.251, 9.531], [10.112, 3.799, 6.033], [4.128, 2.896, 9.586], [2.561, 6.404, 8.683], [1.507, 2.741, 7.638], [7.201, 9.13, 15.104], [2.319, 9.72, 10.849], [3.9, 10.098, 10.918], [6.726, 7.165, 11.956], [6.163, 1.14, 15.857], [3.495, 1.547, 16.299], [10.147, 1.062, 22.254], [8.4, 10.445, 21.967], [10.084, 1.36, 20.09], [6.648, 10.123, 23.779], [8.398, 7.722, 21.775], [8.395, 2.472, 21.768], [0.555, 4.107, 15.812], [4.936, 10.802, 18.353], [4.402, 6.026, 17.927], [4.896, 8.976, 23.356], [9.812, 8.916, 19.406], [2.612, 9.07, 18.929], [1.396, 8.978, 23.36], [1.396, 5.199, 21.97], [6.817, 1.206, 20.158], [4.896, 10.446, 21.964], [8.396, 3.723, 23.354], [1.216, 6.668, 18.097], [8.397, 5.197, 21.968], [2.301, 4.702, 16.622], [8.306, 7.397, 19.448], [3.148, 2.43, 23.723], [3.151, 7.682, 23.732], [9.266, 4.833, 15.318], [6.647, 6.311, 22.258], [9.997, 6.39, 20.189], [6.602, 9.796, 16.798], [4.471, 9.251, 16.387], [4.894, 5.198, 21.968], [6.643, 7.683, 23.727], [6.646, 2.431, 23.721], [3.4, 3.35, 19.125], [6.922, 7.835, 17.556], [4.893, 7.723, 21.772], [3.21, 1.095, 20.189], [4.894, 2.472, 21.768], [10.143, 2.429, 23.726], [1.396, 10.447, 21.967], [3.146, 1.062, 22.252], [1.393, 7.725, 21.777], [1.449, 4.374, 14.054], [8.459, 10.536, 19.646], [8.398, 8.975, 23.358], [2.57, 5.215, 18.567], [3.145, 10.124, 23.78], [1.393, 2.474, 21.77], [4.895, 3.723, 23.353], [10.148, 10.122, 23.783], [10.144, 7.68, 23.736], [1.139, 7.833, 19.599], [10.146, 6.313, 22.261], [1.624, 2.244, 19.647], [1.395, 3.725, 23.356], [6.648, 1.06, 22.252], [3.145, 6.313, 22.26], [4.275, 8.749, 14.489], [10.096, 8.264, 14.876], [2.915, 6.562, 20.131], [7.13, 9.076, 19.779], [10.12, 1.106, 16.692], [6.271, 5.335, 18.152], [5.016, 2.01, 19.528], [6.646, 4.871, 23.781], [0.838, 2.188, 15.449], [6.58, 6.388, 20.062], [5.163, 7.049, 14.589], [1.292, 9.862, 16.256], [10.146, 4.87, 23.784], [2.956, 10.479, 17.469], [3.144, 4.871, 23.783], [0.83, 5.266, 11.993], [4.829, 8.192, 19.428], [9.01, 10.074, 13.43], [4.736, 8.95, 11.783], [3.882, 1.11, 11.55], [8.297, 5.693, 18.213], [7.524, 3.191, 14.984], [8.363, 10.691, 17.64], [9.098, 3.892, 19.502], [4.158, 5.093, 15.197], [4.183, 0.334, 14.124], [9.715, 3.53, 10.659], [9.668, 1.154, 11.753], [9.626, 2.906, 17.296], [4.864, 2.926, 14.481], [6.276, 3.52, 18.85], [2.428, 8.111, 14.632], [2.094, 1.714, 13.63], [1.355, 1.146, 18.019], [7.902, 6.787, 15.303]]}, "run_times": ["melt and quench of 2 cells with the learned potential PET-MAD, 64 runs (164 atoms): 2,375 to 5,383 s each on 4 vCPUs (AMD EPYC, Intel Xeon).", "r²SCAN relaxation, 128 runs (164 atoms): 133 to 978 s each on 16 vCPUs (AMD EPYC, Intel Xeon).", "HSE06 single point, 4 runs (164 atoms): 462 to 799 s each on 16 vCPUs (AMD EPYC, Intel Xeon)."]}